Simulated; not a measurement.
{"formula": "Ca2AgBiS4", "space_group": "Fmm2", "property": "large polarons", "method": {"name": "r²SCAN, by Fröhlich's model and Feynman's solution of it, from the band masses, the Born charges and the vibrations at Γ", "program": "dft", "known_error": "In our tests on six simple semiconductors and halides, the electrons' coupling lay within 20% of the value that follows from measurements in five (listed by Devreese, arXiv:cond-mat/0004497) and was half of it in CuCl (whose measured phonon we took from memory), and holes, edges of d or f bands and compounds of Pb, Bi or Po weren't tested."}, "notes": ["Spin–orbit coupling is left out. Where an edge is made of the levels of Bi, other than s levels, it can change that carrier's mass severalfold, and the other values change with the mass.", "Masses are in electron masses, at the polar phonons' energy from each band edge, and α is the Fröhlich coupling. The model leaves out short-range forces, which can trap a carrier whatever its α.", "Here k is in the reciprocal vectors of the cell that is given.", "The remaining notes are on the crystal's structure and ground state.", "The ground state's two gaps alone don't show whether spin–orbit coupling has inverted the bands.", "r²SCAN puts Cu's and Ag's filled d levels too high, so such a compound's gap is typically 0.6 to 1.1 eV too narrow, and can close.", "With spin–orbit coupling a gap in r²SCAN is usually too narrow, unless the bands are inverted, so it needn't be nearer the real one than the gap without."], "caution": "Some of these results are doubtful; see the notes after them.", "structure": {"cell": {"a": 8.003, "b": 11.466, "c": 8.03}, "sites": [["Ag", "4a", 0, 0, 0], ["Ca", "8b", 0.25, 0.25, 0.2178], ["Bi", "4a", 0, 0, 0.4846], ["S", "8c", 0, 0.2459, 0.4687], ["S", "8d", 0.2394, 0, 0.7117]], "relaxed_in": "r²SCAN", "starting_structure": "a calculated one from the Alexandria database"}, "values": {"electron_frohlich_coupling": null, "electron_polaron_binding_meV": null, "electron_polaron_mass_m_e": null, "hole_frohlich_coupling": null, "hole_polaron_binding_meV": null, "hole_polaron_mass_m_e": null, "mean_longitudinal_polar_phonon_meV": null}, "ground_state": {"method": "r²SCAN", "program": "dft", "energy_above_hull_meV_per_atom": 13, "magnetic_order": "none"}, "notes_on_the_results": {"notes": ["A polar vibration is so soft that the coupling depends on small errors in the forces. The lowest polar one lies at 25 cm⁻¹, and its kinetic energy is 77% Ag and 14% S. Adding (2.5 meV)² to the square of each vibration's energy changes the coupling by more than our limit of 8%.", "ε∞ is 9.13 and ε₀ is 45.6, and 1/ε∞ − 1/ε₀, as a mean over directions, is 0.0864. The longitudinal polar modes that screen most lie between 6 and 37 meV. One mean stands for them only roughly. Of all this, only ε∞ counts as a value.", "Electrons, at the zone-boundary point k = (1, 0, 0): the conductivity mass is 0.24, and α uses ⟨√m⟩² = 0.30. Summed over the polar modes, α is 1.28, and with a mean phonon of 24 meV the length √(ħ/2mω) is 23.1 Å. The polaron is bound by 30.6 meV, and its mass is 0.33. With the band's anisotropy, the coupling is taken to add to the polaron's mass as α = 1.69 would in a round band. By direction and band, the masses run from about 0.12 to 2.3 or more, so one mass stands for them only roughly. Another valley at the zone-boundary point k = (0, 0, 1), 0.11 eV further from the gap, is left out. None of these numbers for the electrons counts as a value, since they rest on that soft vibration.", "Holes, at the zone-boundary point k = (1, 0, 0): the conductivity mass is 0.78, and α uses ⟨√m⟩² = 1.0. Summed over the polar modes, α is 2.37, and with a mean phonon of 23 meV the length √(ħ/2mω) is 12.5 Å. The polaron is bound by 57.5 meV, and its mass is 1.4. With the band's anisotropy, the coupling is taken to add to the polaron's mass as α = 2.93 would in a round band. By direction and band, the masses run from about 0.55 to 10 or more, so one mass stands for them only roughly. At 0.55 Å⁻¹ from this edge the band is still within 0.04 eV of it, where even the heaviest fitted mass would put it 0.12 eV away. So the band is flatter along that way than the model takes it to be, or has another valley there, and these carriers' values are rough. None of these numbers for the holes counts as a value, since they rest on that soft vibration.", "With so narrow a calculated gap, ε∞ and a light band's mass can be far off, and the polarons' values with them."]}, "run_times": {"this_property": ["r²SCAN DFPT Γ-point phonons, permittivity and Born charges with their ground state (8 atoms, 128 k-points, 9×9×9 k-mesh for the density and further k-points of its own for the field's response): 2.1 min on 16 vCPUs (AMD EPYC).", "r²SCAN DFPT Γ-point phonons with their ground state (8 atoms, 432 k-points): 50 s on 16 vCPUs (AMD EPYC).", "r²SCAN single point with band energies, 4 runs (8 atoms, 128 k-points): from 18 s (bands at 4 k-points) to 36 s (bands at 56 k-points) on 4 vCPUs (Intel Xeon), summing to 97 s.", "Together these used 53 vCPU-minutes."]}}